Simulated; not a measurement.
{"series": "HfO2 with n La on cation sites, n Al on cation sites and n anion vacancies, in a cell of 32 formula units, stress-free", "what_changes": "the number n", "about": "These values are gathered from the members' own records, and the series may have further members that aren't given here. A pair of members is compared in the methods that have both. The methods disagree on it if two put it in opposite orders, each by more than any stated margin, and it's otherwise too close to tell if one is within that margin. Signs are counted likewise. A percentage is null where the mean size is within the margin. Agreement between methods doesn't show that they're right.", "quantities": [{"quantity": "the monoclinic (P2₁/c) phase's energy over the polar phase's, in meV per formula unit", "methods_and_checks": ["DFT, from structures that the learned potential PET-MAD proposed. Each semilocal functional has its own relaxations, and any other method is a single point on those of r²SCAN+rVV10. The nearest checks against measurements follow, for r²SCAN+rVV10. The tetragonal phase's energy over the monoclinic's at 0 K, against the heats of that change in hot HfO2 and ZrO2: 28% too high on 2 values (mark 30%); the change is 98% off. This missed our marks. Whether the dopants with which one lab found a high remanent polarisation (Y, La, Sr, Ba, Nd, Sm and Er) favour polar over monoclinic HfO2, at 6.25%, more than those with a low one (Al, Ga, In, Mg, Co and Ni): 42 of 42 pairs go the right way. This met our marks. The order within either group wasn't tested. Which way HfO2's phases move with more Y, Sr, Ba, Mg or Ce, against experiment: 5 of 6 go the right way. This met our marks. The wrong one is Mg's."], "members": [{"member": "n = 0 (Hf32O64)", "r²SCAN+rVV10": -44.2, "r²SCAN": -61.7, "PBEsol": -60.8, "LDA": -49.6, "HSE06": -69.3, "RPA@r²SCAN": -45.1}, {"member": "n = 1 (Hf30LaAlO63)", "r²SCAN+rVV10": -25.3, "r²SCAN": -43.3, "PBEsol": -42.3, "LDA": -29.8, "HSE06": -53.4}, {"member": "n = 2 (Hf28La2Al2O62)", "note": "Its own record lists a doubt. The cell that is listed as the polar phase is strongly distorted, and lies 27% of the way to the tetragonal phase.", "r²SCAN": -30.8, "PBEsol": -30.9, "LDA": -21.5, "HSE06": -39.2}]}, {"quantity": "the tetragonal (P4₂/nmc) phase's energy over the polar phase's, in meV per formula unit", "methods_and_checks": ["DFT, from structures that the learned potential PET-MAD proposed. Each semilocal functional has its own relaxations, and any other method is a single point on those of r²SCAN+rVV10. The nearest checks against measurements follow, for r²SCAN+rVV10. The tetragonal phase's energy over the monoclinic's at 0 K, against the heats of that change in hot HfO2 and ZrO2: 28% too high on 2 values (mark 30%); the change is 98% off. This missed our marks. Whether the dopants with which one lab found a high remanent polarisation (Y, La, Sr, Ba, Nd, Sm and Er) favour polar over monoclinic HfO2, at 6.25%, more than those with a low one (Al, Ga, In, Mg, Co and Ni): 42 of 42 pairs go the right way. This met our marks. The order within either group wasn't tested. Which way HfO2's phases move with more Y, Sr, Ba, Mg or Ce, against experiment: 5 of 6 go the right way. This met our marks. The wrong one is Mg's."], "members": [{"member": "n = 0 (Hf32O64)", "r²SCAN+rVV10": 81.3, "r²SCAN": 82.7, "PBEsol": 75.3, "LDA": 68.3, "HSE06": 77.2, "RPA@r²SCAN": 74.4}, {"member": "n = 1 (Hf30LaAlO63)", "note": "Its own record lists a doubt. The cell that is listed as tetragonal is so only on average. It has distorted with the cell's own period, and only 42% of the Hf and Zr that could have eight bonds keep them. An undistorted tetragonal phase would lie higher.", "r²SCAN+rVV10": 10.8, "r²SCAN": 12.4, "PBEsol": 7.9, "LDA": 2.0, "HSE06": 5.8}, {"member": "n = 2 (Hf28La2Al2O62)", "note": "Its own record lists a doubt. The cell that is listed as the polar phase is strongly distorted, and lies 27% of the way to the tetragonal phase. The cell that is listed as tetragonal is so only on average. It has distorted with the cell's own period, and only 29% of the Hf and Zr that could have eight bonds keep them. An undistorted tetragonal phase would lie higher.", "r²SCAN": -39.6, "PBEsol": -36.5, "LDA": -45.5, "HSE06": -37.9}]}, {"quantity": "the polar phase's gap, in eV", "methods_and_checks": ["DFT, from structures that the learned potential PET-MAD proposed. Each semilocal functional has its own relaxations, and any other method is a single point on those of r²SCAN+rVV10. The gap counts a defect's level. The nearest checks against measurements follow. The HSE06 gap, against a film of Hf0.5Zr0.5O2: 6% too high on 1 value (mark 10%). This met our marks."], "members": [{"member": "n = 0 (Hf32O64)", "r²SCAN+rVV10": 4.98, "r²SCAN": 4.98, "PBEsol": 4.38, "LDA": 4.37, "HSE06": 6.14, "G₀W₀@r²SCAN": 6.47}, {"member": "n = 1 (Hf30LaAlO63)", "r²SCAN+rVV10": 4.11, "r²SCAN": 4.13, "PBEsol": 3.61, "LDA": 3.6, "HSE06": 5.21}, {"member": "n = 2 (Hf28La2Al2O62)", "note": "Its own record lists a doubt. The cell that is listed as the polar phase is strongly distorted, and lies 27% of the way to the tetragonal phase.", "r²SCAN+rVV10": 4.14, "r²SCAN": 4.23, "PBEsol": 3.67, "LDA": 3.62, "HSE06": 5.27}], "agreement": {"margin": 0.03, "all methods": {"on_each_member's_sign": {"agree": 3, "disagree": 0}, "on_each_pair's_order": {"agree": 2, "disagree": 0, "too_close_to_tell": 1}}, "r²SCAN against r²SCAN+rVV10": {"on_each_member's_sign": {"agree": 3, "disagree": 0}, "on_each_pair's_order": {"agree": 2, "disagree": 0, "too_close_to_tell": 1}, "mean_difference": 0.0367, "mean_absolute_difference_as_percent_of_the_mean_size": 0.8, "mean_absolute_difference_in_changes_between_members_as_percent_of_their_mean_size": 10.3}, "PBEsol against r²SCAN+rVV10": {"on_each_member's_sign": {"agree": 3, "disagree": 0}, "on_each_pair's_order": {"agree": 2, "disagree": 0, "too_close_to_tell": 1}, "mean_difference": -0.523, "mean_absolute_difference_as_percent_of_the_mean_size": 11.9, "mean_absolute_difference_in_changes_between_members_as_percent_of_their_mean_size": 14.9}, "LDA against r²SCAN+rVV10": {"on_each_member's_sign": {"agree": 3, "disagree": 0}, "on_each_pair's_order": {"agree": 2, "disagree": 0, "too_close_to_tell": 1}, "mean_difference": -0.547, "mean_absolute_difference_as_percent_of_the_mean_size": 12.4, "mean_absolute_difference_in_changes_between_members_as_percent_of_their_mean_size": 11.5}, "HSE06 against r²SCAN+rVV10": {"on_each_member's_sign": {"agree": 3, "disagree": 0}, "on_each_pair's_order": {"agree": 2, "disagree": 0, "too_close_to_tell": 1}, "mean_difference": 1.13, "mean_absolute_difference_as_percent_of_the_mean_size": 25.6, "mean_absolute_difference_in_changes_between_members_as_percent_of_their_mean_size": 6.9}}}, {"quantity": "the barrier to uniform reversal by the tetragonal structure, in meV per formula unit", "methods_and_checks": ["DFT, from structures that the learned potential PET-MAD proposed. Each semilocal functional has its own relaxations, and any other method is a single point on those of r²SCAN+rVV10. A barrier is its top over the starting state, so it leaves out the larger climb from any lower structure on the way. Barriers have no measured values. The nearest checks against measurements follow, for r²SCAN+rVV10. The steepest slope of a uniform reversal's energy against its polarisation, on the route where it's least, against the coercive fields along c of (111) HfO2 films with Ce, Y or Zr: 7.7 times as large on 5 values (mark 50%). This missed our marks. Films switch by nuclei and moving walls."], "members": [{"member": "n = 0 (Hf32O64)", "r²SCAN+rVV10": 85.6, "r²SCAN": 84.6, "PBEsol": 79.8, "LDA": 78.9, "HSE06": 80.2, "RPA@r²SCAN": 83.9}, {"member": "n = 1 (Hf30LaAlO63)", "r²SCAN+rVV10": 54.3, "r²SCAN": 50.5, "PBEsol": 49.7, "LDA": 50.4, "HSE06": 44.7}, {"member": "n = 2 (Hf28La2Al2O62)", "note": "No value, as the reversed state relaxed to a structure nearer to the tetragonal phase."}], "agreement": {"margin": 2.0, "all methods": {"on_each_member's_sign": {"agree": 2, "disagree": 0}, "on_each_pair's_order": {"agree": 1, "disagree": 0}}, "r²SCAN against r²SCAN+rVV10": {"on_each_member's_sign": {"agree": 2, "disagree": 0}, "on_each_pair's_order": {"agree": 1, "disagree": 0}, "mean_difference": -2.4, "mean_absolute_difference_as_percent_of_the_mean_size": 3.4, "mean_absolute_difference_in_changes_between_members_as_percent_of_their_mean_size": 8.9}, "PBEsol against r²SCAN+rVV10": {"on_each_member's_sign": {"agree": 2, "disagree": 0}, "on_each_pair's_order": {"agree": 1, "disagree": 0}, "mean_difference": -5.2, "mean_absolute_difference_as_percent_of_the_mean_size": 7.4, "mean_absolute_difference_in_changes_between_members_as_percent_of_their_mean_size": 3.8}, "LDA against r²SCAN+rVV10": {"on_each_member's_sign": {"agree": 2, "disagree": 0}, "on_each_pair's_order": {"agree": 1, "disagree": 0}, "mean_difference": -5.3, "mean_absolute_difference_as_percent_of_the_mean_size": 7.6, "mean_absolute_difference_in_changes_between_members_as_percent_of_their_mean_size": 8.9}, "HSE06 against r²SCAN+rVV10": {"on_each_member's_sign": {"agree": 2, "disagree": 0}, "on_each_pair's_order": {"agree": 1, "disagree": 0}, "mean_difference": -7.5, "mean_absolute_difference_as_percent_of_the_mean_size": 10.7, "mean_absolute_difference_in_changes_between_members_as_percent_of_their_mean_size": 13.4}}}, {"quantity": "the barrier to uniform reversal across the cation planes, in meV per formula unit", "methods_and_checks": ["DFT, from structures that the learned potential PET-MAD proposed. Each semilocal functional has its own relaxations, and any other method is a single point on those of r²SCAN+rVV10. A barrier is its top over the starting state, so it leaves out the larger climb from any lower structure on the way. Barriers have no measured values. The nearest checks against measurements follow, for r²SCAN+rVV10. The steepest slope of a uniform reversal's energy against its polarisation, on the route where it's least, against the coercive fields along c of (111) HfO2 films with Ce, Y or Zr: 7.7 times as large on 5 values (mark 50%). This missed our marks. Films switch by nuclei and moving walls."], "members": [{"member": "n = 0 (Hf32O64)", "r²SCAN+rVV10": 167.7, "r²SCAN": 182.0, "PBEsol": 170.5, "LDA": 166.2, "HSE06": 200.1, "RPA@r²SCAN": 180.2}, {"member": "n = 1 (Hf30LaAlO63)", "r²SCAN+rVV10": 153.2, "r²SCAN": 164.1, "PBEsol": 152.5, "LDA": 149.7, "HSE06": 178.3}, {"member": "n = 2 (Hf28La2Al2O62)", "note": "No value, as the reversed state relaxed to a structure nearer to the tetragonal phase."}], "agreement": {"margin": 2.0, "all methods": {"on_each_member's_sign": {"agree": 2, "disagree": 0}, "on_each_pair's_order": {"agree": 1, "disagree": 0}}, "r²SCAN against r²SCAN+rVV10": {"on_each_member's_sign": {"agree": 2, "disagree": 0}, "on_each_pair's_order": {"agree": 1, "disagree": 0}, "mean_difference": 12.6, "mean_absolute_difference_as_percent_of_the_mean_size": 7.9, "mean_absolute_difference_in_changes_between_members_as_percent_of_their_mean_size": 23.4}, "PBEsol against r²SCAN+rVV10": {"on_each_member's_sign": {"agree": 2, "disagree": 0}, "on_each_pair's_order": {"agree": 1, "disagree": 0}, "mean_difference": 1.05, "mean_absolute_difference_as_percent_of_the_mean_size": 1.1, "mean_absolute_difference_in_changes_between_members_as_percent_of_their_mean_size": 24.1}, "LDA against r²SCAN+rVV10": {"on_each_member's_sign": {"agree": 2, "disagree": 0}, "on_each_pair's_order": {"agree": 1, "disagree": 0}, "mean_difference": -2.5, "mean_absolute_difference_as_percent_of_the_mean_size": 1.6, "mean_absolute_difference_in_changes_between_members_as_percent_of_their_mean_size": 13.8}, "HSE06 against r²SCAN+rVV10": {"on_each_member's_sign": {"agree": 2, "disagree": 0}, "on_each_pair's_order": {"agree": 1, "disagree": 0}, "mean_difference": 28.8, "mean_absolute_difference_as_percent_of_the_mean_size": 17.9, "mean_absolute_difference_in_changes_between_members_as_percent_of_their_mean_size": 50.3}}}, {"quantity": "the barrier on the lowest free path found, in meV per formula unit", "methods_and_checks": ["DFT, from structures that the learned potential PET-MAD proposed. Each semilocal functional has its own relaxations, and any other method is a single point on those of r²SCAN+rVV10. A barrier is its top over the starting state, so it leaves out the larger climb from any lower structure on the way. On a free path the rows of atoms needn't reverse in step, so its barrier depends on the cell's size. The main method is r²SCAN+rVV10. The other methods have only the saddle that is highest in the main one. Barriers have no measured values. The nearest checks against measurements follow, for r²SCAN+rVV10. The steepest slope of a uniform reversal's energy against its polarisation, on the route where it's least, against the coercive fields along c of (111) HfO2 films with Ce, Y or Zr: 7.7 times as large on 5 values (mark 50%). This missed our marks. Films switch by nuclei and moving walls."], "members": [{"member": "n = 0 (Hf32O64)", "r²SCAN+rVV10": 60.9, "r²SCAN": 65.4, "PBEsol": 60.0, "LDA": 59.7}, {"member": "n = 1 (Hf30LaAlO63)", "r²SCAN+rVV10": 38.6, "r²SCAN": 33.7, "PBEsol": 32.3, "LDA": 35.9, "HSE06": 27.2}, {"member": "n = 2 (Hf28La2Al2O62)", "note": "Not every route had a reversed state to search towards. The free path began as the route with the layers changing roles. Its own record lists a doubt. The cell that is listed as the polar phase is strongly distorted, and lies 27% of the way to the tetragonal phase. On the route with the layers changing roles, in r²SCAN+rVV10, r²SCAN, PBEsol and LDA, an atom ends on another site than its own, as when it fills a vacancy. That hop is part of the route's energies and of the charge that it moves. In PET-MAD the free path passes through a structure 31 meV per formula unit below both polar states. The barrier that is given counts from the start, and the climb out of that structure is larger.", "r²SCAN": 9.9, "PBEsol": 13.4, "LDA": 13.4, "HSE06": 12.0}]}, {"quantity": "the polarisation that reverses by the tetragonal structure, in μC/cm²", "methods_and_checks": ["DFT, from structures that the learned potential PET-MAD proposed. Each semilocal functional has its own relaxations, and any other method is a single point on those of r²SCAN+rVV10. The nearest checks against measurements follow, for r²SCAN+rVV10. The polarisation by the tetragonal route, against spontaneous ones inferred from Y-doped HfO2 films: 12% off on 3 values (mark 20%). This met our marks. That polarisation, against √3 times the remanent one of (111) HfO2 films with Ce, Y or Zr: 2.1 times as large on 5 values (mark 20%); the changes are 46% off; 2 of 2 go the right way. This missed our marks. A remanent value counts only the part of a film that is polar and switches."], "members": [{"member": "n = 0 (Hf32O64)", "r²SCAN+rVV10": 53.9, "r²SCAN": 52.2, "PBEsol": 54.4, "LDA": 56.9}, {"member": "n = 1 (Hf30LaAlO63)", "r²SCAN+rVV10": 48.8, "r²SCAN": 46.7, "PBEsol": 48.5, "LDA": 51.3}, {"member": "n = 2 (Hf28La2Al2O62)", "note": "No value, as the reversed state relaxed to a structure nearer to the tetragonal phase."}], "agreement": {"margin": 0.3, "all methods": {"on_each_member's_sign": {"agree": 2, "disagree": 0}, "on_each_pair's_order": {"agree": 1, "disagree": 0}}, "r²SCAN against r²SCAN+rVV10": {"on_each_member's_sign": {"agree": 2, "disagree": 0}, "on_each_pair's_order": {"agree": 1, "disagree": 0}, "mean_difference": -1.9, "mean_absolute_difference_as_percent_of_the_mean_size": 3.7, "mean_absolute_difference_in_changes_between_members_as_percent_of_their_mean_size": 7.8}, "PBEsol against r²SCAN+rVV10": {"on_each_member's_sign": {"agree": 2, "disagree": 0}, "on_each_pair's_order": {"agree": 1, "disagree": 0}, "mean_difference": 0.1, "mean_absolute_difference_as_percent_of_the_mean_size": 0.8, "mean_absolute_difference_in_changes_between_members_as_percent_of_their_mean_size": 15.7}, "LDA against r²SCAN+rVV10": {"on_each_member's_sign": {"agree": 2, "disagree": 0}, "on_each_pair's_order": {"agree": 1, "disagree": 0}, "mean_difference": 2.75, "mean_absolute_difference_as_percent_of_the_mean_size": 5.4, "mean_absolute_difference_in_changes_between_members_as_percent_of_their_mean_size": 9.8}}}, {"quantity": "the polarisation that reverses across the cation planes, in μC/cm²", "methods_and_checks": ["DFT, from structures that the learned potential PET-MAD proposed. Each semilocal functional has its own relaxations, and any other method is a single point on those of r²SCAN+rVV10. The nearest checks against measurements follow, for r²SCAN+rVV10. The polarisation by the tetragonal route, against spontaneous ones inferred from Y-doped HfO2 films: 12% off on 3 values (mark 20%). This met our marks. That polarisation, against √3 times the remanent one of (111) HfO2 films with Ce, Y or Zr: 2.1 times as large on 5 values (mark 20%); the changes are 46% off; 2 of 2 go the right way. This missed our marks. A remanent value counts only the part of a film that is polar and switches."], "members": [{"member": "n = 0 (Hf32O64)", "r²SCAN+rVV10": 68.2, "r²SCAN": 69.3, "PBEsol": 67.7, "LDA": 67.4}, {"member": "n = 1 (Hf30LaAlO63)", "r²SCAN+rVV10": 68.1, "r²SCAN": 69.3, "PBEsol": 68.1, "LDA": 67.7}, {"member": "n = 2 (Hf28La2Al2O62)", "note": "No value, as the reversed state relaxed to a structure nearer to the tetragonal phase."}], "agreement": {"margin": 0.3, "all methods": {"on_each_member's_sign": {"agree": 2, "disagree": 0}, "on_each_pair's_order": {"agree": 0, "disagree": 0, "too_close_to_tell": 1}}, "r²SCAN against r²SCAN+rVV10": {"on_each_member's_sign": {"agree": 2, "disagree": 0}, "on_each_pair's_order": {"agree": 0, "disagree": 0, "too_close_to_tell": 1}, "mean_difference": 1.15, "mean_absolute_difference_as_percent_of_the_mean_size": 1.7, "mean_absolute_difference_in_changes_between_members_as_percent_of_their_mean_size": null}, "PBEsol against r²SCAN+rVV10": {"on_each_member's_sign": {"agree": 2, "disagree": 0}, "on_each_pair's_order": {"agree": 0, "disagree": 0, "too_close_to_tell": 1}, "mean_difference": -0.25, "mean_absolute_difference_as_percent_of_the_mean_size": 0.4, "mean_absolute_difference_in_changes_between_members_as_percent_of_their_mean_size": null}, "LDA against r²SCAN+rVV10": {"on_each_member's_sign": {"agree": 2, "disagree": 0}, "on_each_pair's_order": {"agree": 0, "disagree": 0, "too_close_to_tell": 1}, "mean_difference": -0.6, "mean_absolute_difference_as_percent_of_the_mean_size": 0.9, "mean_absolute_difference_in_changes_between_members_as_percent_of_their_mean_size": null}}}]}